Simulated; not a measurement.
{"formula": "Ti4O5", "space_group": "I4/m", "property": "surface energy and work function", "of": {"face": "(1 0 1)", "termination": "O, with Ti at 0.44 Å beneath it as cut"}, "method": {"name": "r²SCAN on a slab", "program": "dft", "known_error": "In our r²SCAN tests, work functions were 0.2 eV too low on average and up to 0.7 (37 faces of 16 crystals), and five elements' mean surface energies within 21% of measurement; compounds' are untested."}, "notes": ["The surface stress is rough: in our test on one face of a metal, it went from 0.8 to 1.9 N/m with the mesh and the thickness.", "The cut breaks 23.4 Ti–O (2.08 to 2.10 Å) bonds per nm², for the two new faces together.", "The slab's atoms weren't shaken in DFT, so any distortion that orders the orbitals at the face may have been missed. In our tests with a U on six faces whose ions have a choice of orbitals, shaking lowered two surface energies, by 12 and 23%.", "The slab is bare and stoichiometric. A learned potential (PET-OMat) chose its cut and starting positions, from which r²SCAN relaxed it. A reconstruction may have been missed, and no other thickness was tried."], "caution": "Some of these results are doubtful; see the notes after them.", "values": {"surface_energy_J_per_m2": 1.52, "work_function_eV": 3.0, "tensile_surface_stress_averaged_over_directions_N_per_m": 1.5, "outer_atoms_move_out_from_slab_middle_A": {"O": -0.07}}, "structure": {"cell": {"a": 6.597, "c": 4.142}, "sites": [["Ti", "8h", 0.1083, 0.2835, 0], ["O", "2a", 0, 0, 0], ["O", "8h", 0.1898, 0.5917, 0]], "relaxed_in": "r²SCAN", "starting_structure": "a calculated one from the Materials Project", "slab": {"atoms": 27, "thickness_A": 10.5, "surface_cell": {"a": 5.1, "b": 5.1, "gamma": 80.5}}}, "ground_state": {"method": "r²SCAN", "program": "dft", "energy_above_hull_meV_per_atom": 56, "magnetic_order": "none"}, "notes_on_the_results": {"notes": ["In r²SCAN+U (U = 1.4 eV on Ti) the crystal has a gap of 0.57 eV. Here it's relaxed and cut without the U, since our slabs can't be started from the orbitals that it fills with one. The slab's d or f electrons may still have settled in other orbitals than the crystal's, which isn't checked directly."]}, "run_times": {"this_property": ["The learned potential PET-OMat, first guess at the structure, which DFT may not use (9 atoms): 9 s on 4 vCPUs (AMD EPYC).", "The learned potential PET-OMat, screening and relaxations of candidate slabs, 3 runs (at most 112 atoms): from 51 s (1 face) to 3.3 min (14 faces) on 16 vCPUs (AMD EPYC), summing to 5.0 min.", "r²SCAN relaxation in a fixed cell, 3 runs (cell with vacuum): from 82 s (45 atoms, 36 k-points, 6 steps) to 3.4 min (27 atoms, 81 k-points, 8 steps) on 16 vCPUs, summing to 6.8 min.", "r²SCAN single point, 6 runs: from 8 s (9 atoms, 14×14×14 k-mesh) to 45 s (9 atoms, 2,592 k-points) on 16 vCPUs, summing to 3.0 min.", "Together these used 4.0 vCPU-hours.", "These runs were for 3 cuts of its faces together."]}}